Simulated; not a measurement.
{"formula": "Ta2MoCo", "space_group": "P4/mmm", "property": "electric field gradients and quadrupole couplings", "method": {"name": "r²SCAN", "program": "dft", "known_error": "In our tests on 74 crystals, none a known magnet or with a U, 83 quadrupole couplings lay typically 10% from the measured ones, but small ones can be far off, and in four salts with nearly degenerate d orbitals Fe's Mössbauer splittings were mostly 1.6 to 3 times too large."}, "notes": ["The gradients are for atoms at rest. Vzz is the tensor's principal value of largest size. A coupling is the size of eQVzz/h, for the isotope's tabulated quadrupole moment Q (Stone, IAEA, INDC(NDS)-0833, 2021).", "Spin–orbit coupling is left out, which can move the gradients at and beside Ta. In our tests it moved some heavy elements' by next to nothing, and Bi's in Bi₂Se₃ by over half.", "The gradients are those of the magnetic state, whose order, uneven filling of the orbitals or slight distortion can give a site a gradient or an asymmetry that the structure's symmetry forbids. Where it makes a site's atoms differ, the largest is given. An NQR line leaves out the hyperfine field of that order, which would split it.", "The remaining notes are on the crystal's structure and ground state.", "r²SCAN puts the magnetic metals Cr, Fe and Co too low in energy beside many of their compounds, so one that has been made can seem unstable, most of all where that element is among its competing phases.", "r²SCAN can give a metal moments that are too large, or that the real one lacks, and can choose the wrong order."], "caution": "Some of these results are doubtful; see the notes after them.", "values": {"sites": {"Ta": {"Vzz_1e21_V_per_m2": 6.39, "asymmetry": 0.0, "isotope": "181Ta", "quadrupole_coupling_size_MHz": 490, "highest_NQR_line_MHz": 105}, "Mo": {"Vzz_1e21_V_per_m2": 4.52, "asymmetry": 0.0, "isotope": "95Mo", "quadrupole_coupling_size_MHz": 2.4, "highest_NQR_line_MHz": 0.721}, "Co": {"Vzz_1e21_V_per_m2": -3.11, "asymmetry": 0.0, "Vzz_axis": "along c", "isotope": "59Co", "quadrupole_coupling_size_MHz": 31.6, "highest_NQR_line_MHz": 6.77}}}, "structure": {"cell": {"a": 3.186, "c": 6.157}, "sites": [["Ta", "2g", 0, 0, 0.2544], ["Mo", "1c", 0.5, 0.5, 0], ["Co", "1d", 0.5, 0.5, 0.5]], "relaxed_in": "r²SCAN", "starting_structure": "a calculated one from the Alexandria database"}, "ground_state": {"method": "r²SCAN", "program": "dft", "energy_above_hull_meV_per_atom": 30, "magnetic_order": "ferromagnetic"}, "notes_on_the_results": {"notes": ["By Löwdin's projections, Co's d orbitals hold 7.70 electrons, and dxy + dx²−y² − (dxz + dyz)/2 − dz² is −0.06, with z along the axis of Vzz. These counts move charge from anions to cations, so they compare only between sites with like neighbours, and to about 0.03 electron. A positive imbalance makes Vzz more positive, but uneven p orbitals, which aren't counted, often outweigh it.", "At Ta and Mo, a coarser mesh of k-points may change the gradient by up to a quarter, or by 0.04 × 10²¹ V/m² where it is small."]}, "run_times": {"this_property": ["r²SCAN single point with electric field gradients, 2 runs (4 atoms, spin-polarised): 29 s (6,084 k-points) and 65 s (16,250 k-points) on 16 vCPUs (AMD EPYC).", "r²SCAN single point (4 atoms, 3,600 k-points, spin-polarised): 84 s on 4 vCPUs (Intel Xeon).", "Together these used 31 vCPU-minutes."]}}